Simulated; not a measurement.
{"formula": "La4SnGeO", "space_group": "Cmcm", "property": "Bader charges", "method": {"name": "r²SCAN, with Bader's analysis of the density", "program": "our DFT code", "known_error": "In our tests on over 100 crystals, our DFT code's and VASP's mean charges of an element differed by 0.01 e in the median, and by about 0.3 e at most, in perchlorates, where our DFT code's match a calculation with all the electrons."}, "notes": ["Sites are numbered by element in the order of the structure's list, and are given only where an element's atoms differ by 0.05 e or more.", "A Bader charge is not an oxidation state: in a salt it's usually smaller, and in an alloy it also counts how the atoms share the space.", "Our own script averages the atoms' charges, and gives any maximum of the density on a bond between two like atoms of a non-metal or metalloid to those atoms.", "Electrons between the atoms, as in an electride, count as an atom's unless the density has a maximum there.", "The values leave out spin–orbit coupling.", "The remaining notes are on the crystal's structure and ground state.", "r²SCAN can give a metal moments that are too large, or that the real one lacks, and can choose the wrong order."], "values": {"mean_charges_e": {"La": 1.36, "Sn": -2.01, "Ge": -1.99, "O": -1.43}, "charges_of_unlike_sites_e": {"La1": 1.28, "La2": 1.54, "La3": 1.31}, "mean_basin_volumes_Å3": {"La": 25.6, "Sn": 45.4, "Ge": 40.1, "O": 13.0}}, "structure": {"cell": {"a": 6.733, "b": 17.647, "c": 6.767}, "sites": [["La", "4c", 0, 0.0611, 0.25], ["La", "4c", 0, 0.4235, 0.25], ["La", "8d", 0.25, 0.25, 0], ["Sn", "4c", 0, 0.6114, 0.25], ["Ge", "4c", 0, 0.8821, 0.25], ["O", "4c", 0, 0.2862, 0.25]], "relaxed_in": "r²SCAN", "starting_structure": "a calculated one from the Alexandria database"}, "ground_state": {"method": "r²SCAN", "program": "our DFT code", "energy_above_hull_meV_per_atom": 74, "magnetic_order": "ferromagnetic"}, "run_times": {"this_property": ["Our DFT code, r²SCAN single point with Bader charges (14 atoms, 240 k-points, spin-polarised): 74 s on 16 vCPUs (AMD EPYC)."]}}